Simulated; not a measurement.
{"formula": "La2HfO5", "space_group": "Pnma", "property": "effective masses", "method": {"name": "r²SCAN without spin–orbit coupling or phonons, as the bare bands' conductivity masses, averaged over each edge's carriers at 300 K", "program": "The DFT code and BoltzTraP2 26.3.1", "known_error": "We have no test on bands as narrow as its holes', whose masses depend strongly on the functional, and whose real carriers often hop as small polarons, while in our tests the electrons' masses of 12 semiconductors were 8% off HSE06's."}, "notes": ["A carrier's mass is the harmonic mean over directions.", "The distance to the next band is the least at one k-point, among the states within 0.1 eV of the edge.", "Coordinates of k are in the reciprocal axes of the conventional cell.", "The remaining notes are on the crystal's structure and ground state.", "The gap in r²SCAN is typically 20 to 30% too narrow, by our tests."], "structure": {"cell": {"a": 11.179, "b": 3.945, "c": 11.897}, "sites": [["La", "4c", 0.1101, 0.25, 0.2212], ["La", "4c", 0.1324, 0.25, 0.5629], ["Hf", "4c", 0.179, 0.25, 0.8821], ["O", "4c", 0.0118, 0.25, 0.8403], ["O", "4c", 0.2304, 0.25, 0.046], ["O", "4c", 0.2642, 0.25, 0.3857], ["O", "4c", 0.2632, 0.25, 0.7327], ["O", "4c", 0.4966, 0.25, 0.1023]], "relaxed_in": "r²SCAN", "starting_structure": "a calculated one from the Materials Project"}, "values": {"electron_mass_mₑ": 0.62, "electron_masses_by_direction_mₑ": {"along c": 0.57, "along b": 0.64, "along a": 0.67}, "electron_density_of_states_mass_mₑ": 0.6, "effective_density_of_conduction_states_at_300_K_per_cm3": 1.2e+19, "conduction_bottom_at": "Γ", "distance_to_the_next_conduction_band_eV": 0.34, "hole_mass_mₑ": 4.1, "hole_masses_by_direction_mₑ": {"along b": 2.8, "along c": 3.0, "along a": 19}, "hole_density_of_states_mass_mₑ": 9.0, "effective_density_of_valence_states_at_300_K_per_cm3": 6.8e+20, "valence_top_at": "near k = (0.29, 0.31, 0)", "distance_to_the_next_valence_band_eV": 0.0}, "ground_state": {"method": "r²SCAN", "program": "dft", "energy_above_hull_meV_per_atom": 30, "magnetic_order": "none"}, "run_times": {"this_property": ["r²SCAN single point with band energies, 5 runs (32 atoms, 20 k-points): from 18 s (bands at 28 k-points) to 76 s (bands at 320 k-points) on 16 vCPUs (AMD EPYC), summing to 4.3 min.", "r²SCAN single point with band energies, 2 runs (32 atoms, 20 k-points): 21 s (bands at 4 k-points) and 23 s (bands at 1 k-point) on 4 vCPUs (AMD EPYC).", "BoltzTraP2, band interpolation and Boltzmann transport (32 atoms, 16 bands, 415 irreducible k-points): 16 s on 4 vCPUs (AMD EPYC).", "Together these used 73 vCPU-minutes."]}}